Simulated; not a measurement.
{"material": "Re(0001) on TiO₂(110) (brookite structure)", "family": "metal films on oxides and halides", "design": {"metal": "Re(0001)", "substrate": "brookite-TiO2(110)"}, "interface": "Re(0001) on TiO₂(110) (brookite structure)", "metal_structure": "hcp", "model": "A clean film on a clean face, at 0 K. It is strained to a common cell with at least six of its atoms to a layer, and never to a smaller one or a multiple of that, even where the two lattices match, so it usually meets the face at many different sites. The work of adhesion is the work to part them, or twice the metal's surface energy if that is less. The contact angle follows from it by the Young–Dupré equation.", "method": "r²SCAN+rVV10 with PAW at 450 eV, in the DFT code. The learned potential PET-MAD searched for the face's reconstruction and the film's placing, and DFT relaxed the lowest that it found, with the ceramic's lower half held and the film's outer layers rigid. There is no dipole correction. Each material's crystal and surface energy, and an insulator's band edges, were calculated once beforehand, and aren't among this design's timed runs.", "check_against_measurements": {"summary": "The work of adhesion was compared with published wetting, mostly read at second hand (Harding 1970, Ogino 1973, Li 1992, Gladkikh 2015, and others). Nearly all is of liquid drops, whose works were divided by 0.78, the median ratio of the liquids' measured tensions to the calculated surface energies. On 46 pairs, changes were 0.73 J/m² off, against 0.84 for predicting none, but changes of substrate alone were no better than predicting none, and Fe, Co and Ni on silica came out about 1 J/m² too low. So the least change is supported only for a change of metal. A single contact angle, fitted to all pairs, does better, at 0.60. Pairs that reacted in the laboratory were left out, though some are allowed here, such as Ti on MgO. The angle was not scored, and the height and the barrier are unchecked. Three pairs that were found later, on Y₂O₃ and BaTiO₃, were missed by 0.4 to 0.6 J/m², and leave those figures nearly as they are. Only 16 of the listed crystals were compared, so the rest are unchecked, as are films of Sb, Bi and compounds.", "properties": {"work of adhesion": {"bar": "missed, with an error in a change of 0.73 J/m² where at most 0.45 was allowed, and 73% of signs right where 80% were needed", "least_change_taken_as_resolved": "0.8 J/m²"}}, "failed": {"a work of adhesion's change between two substrates": "an error in a change of 0.68 J/m², against a bar of 0.45 and 0.60 for predicting no change"}}, "warnings": ["A barrier below about 1 eV may be no barrier at all, since r²SCAN's Fermi level stops near its own conduction edge, which lies up to 0.8 eV below HSE06's.", "There is no Hubbard U, and no spin unless the metal is a magnet, so electrons that pass to the oxide's cations are poorly described."], "work_of_adhesion_J_per_m2": 1.37, "work_to_part_J_per_m2": 1.37, "work_to_part_before_sides_relax_J_per_m2": 2.72, "work_to_part_by_PET_MAD_J_per_m2": 1.19, "given_back_as_sides_relax_J_per_m2": {"film": 0.36, "ceramic": 0.99}, "contact_angle_degrees": 125, "metal_surface_energy_J_per_m2": 3.21, "ceramic_surface_energy_mean_of_both_faces_J_per_m2": 1.28, "first_layer_above_highest_ceramic_atom_angstrom": 1.84, "first_layer_to_nearest_ceramic_atom": {"Re–Ti": {"least_angstrom": 2.58, "mean_angstrom": 3.04, "film_atoms": 18, "film_atoms_near_the_least": 6, "near_means_within_angstrom": 0.35}, "Re–O": {"least_angstrom": 2.04, "mean_angstrom": 2.4, "film_atoms": 18, "film_atoms_near_the_least": 12, "near_means_within_angstrom": 0.35}}, "in_the_top_angstrom_of_a_cell_of_the_bare_face": "7 O and 2 Ti", "area_angstrom2": 114.3, "film_principal_strains": [0.0166, -0.0476], "angle_as_laid_between_film_shortest_in_plane_bond_and_face_shortest_repeat_degrees": 0.0, "k_mesh": [5, 1, 1], "electron_barrier_with_HSE06_edges_eV": 0.52, "ceramic_HSE06_gap_on_its_mesh_eV": 3.87, "barrier_range_over_the_middle_atoms_eV": 1.6, "barrier_definition": "The bulk's HSE06 conduction edge, lined up on the electrostatic potential at the slab's middle atoms, less the slab's r²SCAN+rVV10 Fermi level. The range is the span of those atoms' line-ups. That span is between single sites of a thin, relaxed slab, and isn't the mean's error. In 173 test designs the innermost atoms alone moved the mean by at most about 0.25 eV.", "bulk_HSE06_and_r2SCAN_edges_seconds_on_16_CPUs": 169, "crystals": ["TiO₂ is indexed in Pbca, with a = 5.121 Å, b = 9.170 Å, c = 5.443 Å, as DFT relaxed it. It started from the Crystallography Open Database's entry 9009087, which PET-MAD relaxed first."], "structure_relaxed_by_PET_MAD": {"cell_angstrom": [[0.0, 5.443, 0.0], [-21.006, 0.0, 0.0], [0.0, 0.0, 27.387]], "elements": ["Ti", "Ti", "O", "O", "O", "O", "O", "O", "Ti", "Ti", "O", "O", "O", "O", "Ti", "Ti", "O", "O", "O", "O", "O", "O", "Ti", "Ti", "Ti", "Ti", "O", "O", "O", "O", "O", "O", "Ti", "Ti", "O", "O", "O", "O", "Ti", "Ti", "O", "O", "O", "O", "O", "O", "Ti", "Ti", "Ti", "Ti", "O", "O", "O", "O", "O", "O", "Ti", "Ti", "O", "O", "O", "O", "Ti", "Ti", "O", "O", "O", "O", "O", "O", "Ti", "Ti", "Ti", "Ti", "O", "O", "O", "O", "O", "O", "Ti", "Ti", "O", "O", "O", "O", "Ti", "Ti", "O", "O", "O", "O", "O", "O", "Ti", "Ti", "Re", "Re", "Re", "Re", "Re", "Re", "Re", "Re", "Re", "Re", "Re", "Re", "Re", "Re", "Re", "Re", "Re", "Re", "Re", "Re", "Re", "Re", "Re", "Re", "Re", "Re", "Re", "Re", "Re", "Re", "Re", "Re", "Re", "Re", "Re", "Re", "Re", "Re", "Re", "Re", "Re", "Re", "Re", "Re", "Re", "Re", "Re", "Re", "Re", "Re", "Re", "Re", "Re", "Re", "Re", "Re", "Re", "Re", "Re", "Re", "Re", "Re", "Re", "Re", "Re", "Re", "Re", "Re", "Re", "Re", "Re", "Re"], "positions_angstrom": [[-20.674, 2.935, 6.616], [-10.172, 2.935, 6.616], [-6.05, 1.974, 5.5], [-16.553, 1.974, 5.5], [-0.985, 3.722, 5.784], [-11.488, 3.722, 5.784], [-8.752, 4.314, 5.97], [-19.255, 4.314, 5.97], [-4.798, 0.796, 6.253], [-15.301, 0.796, 6.253], [-8.629, 1.864, 6.11], [-19.132, 1.864, 6.11], [-3.241, 5.202, 6.058], [-13.744, 5.202, 6.058], [-7.122, 3.183, 6.277], [-17.625, 3.183, 6.277], [-3.63, 2.246, 6.528], [-14.132, 2.246, 6.528], [-0.433, 0.994, 6.458], [-10.935, 0.994, 6.458], [-6.075, 4.71, 6.454], [-16.578, 4.71, 6.454], [-1.69, 5.083, 6.922], [-12.193, 5.083, 6.922], [-9.16, 0.308, 7.065], [-19.662, 0.308, 7.065], [-5.045, 0.899, 8.089], [-15.548, 0.899, 8.089], [-10.273, 4.433, 7.96], [-20.776, 4.433, 7.96], [-7.306, 3.223, 8.161], [-17.809, 3.223, 8.161], [-3.476, 2.324, 8.275], [-13.979, 2.324, 8.275], [-7.833, 0.509, 8.415], [-18.336, 0.509, 8.415], [-1.94, 3.429, 8.383], [-12.443, 3.429, 8.383], [-6.151, 4.905, 8.569], [-16.654, 4.905, 8.569], [-2.271, 0.665, 8.569], [-12.774, 0.665, 8.569], [-9.879, 2.006, 8.496], [-20.382, 2.006, 8.496], [-4.76, 3.627, 8.73], [-15.263, 3.627, 8.73], [-0.387, 3.238, 9.452], [-10.89, 3.238, 9.452], [-8.133, 2.206, 9.537], [-18.636, 2.206, 9.537], [-3.776, 1.836, 10.339], [-14.238, 1.91, 10.268], [-9.07, 3.406, 10.649], [-19.634, 3.509, 10.571], [-6.219, 4.874, 10.421], [-16.795, 4.775, 10.515], [-2.411, 0.463, 10.38], [-12.815, 0.592, 10.43], [-6.565, 2.184, 10.55], [-17.04, 2.061, 10.677], [-0.678, 4.924, 10.443], [-11.167, 4.885, 10.625], [-5.007, 3.168, 10.703], [-15.39, 3.195, 10.8], [-1.137, 2.139, 10.792], [-11.535, 2.136, 10.818], [-8.614, 0.849, 11.03], [-19.24, 1.093, 11.102], [-3.508, 4.514, 10.89], [-14.056, 4.694, 10.885], [-9.728, 4.972, 11.771], [-20.465, 5.189, 11.806], [-6.521, 0.015, 12.195], [-17.423, 0.439, 11.872], [-2.194, 0.44, 12.392], [-13.063, 1.01, 12.397], [-7.902, 4.426, 12.9], [-18.761, 4.646, 12.716], [-5.37, 3.795, 12.525], [-15.143, 3.248, 12.646], [-1.472, 2.161, 12.692], [-11.771, 2.289, 12.865], [-4.965, 0.764, 12.993], [-16.022, 0.474, 13.086], [-10.109, 3.429, 13.047], [-21.196, 3.717, 12.922], [-3.699, 4.779, 12.865], [-14.12, 4.845, 12.867], [-10.108, 0.893, 13.019], [-20.773, 1.172, 13.088], [-7.251, 1.633, 13.147], [-18.092, 2.008, 13.385], [-3.032, 2.938, 13.182], [-12.461, 4.015, 13.064], [-8.731, 2.284, 12.405], [-19.528, 2.69, 12.432], [-21.436, 9.218, 15.115], [-21.417, 6.52, 15.153], [-23.704, 5.093, 15.346], [-23.819, 7.815, 15.199], [-26.094, 6.173, 15.09], [-28.61, 4.593, 15.081], [-26.209, 8.922, 15.229], [-28.48, 7.332, 15.162], [-30.932, 5.946, 15.177], [-33.272, 4.314, 15.151], [-30.912, 8.64, 15.168], [-33.308, 7.006, 15.329], [-35.594, 5.599, 15.355], [-37.816, 4.029, 15.322], [-35.571, 8.278, 15.181], [-37.864, 6.706, 14.912], [-40.15, 5.18, 15.244], [-40.066, 7.944, 15.302], [-20.744, 5.127, 17.342], [-20.735, 7.857, 17.344], [-23.042, 6.387, 17.466], [-23.053, 9.058, 17.394], [-25.404, 7.536, 17.325], [-27.736, 6.021, 17.266], [-25.412, 4.829, 17.387], [-27.757, 8.747, 17.352], [-30.076, 7.237, 17.336], [-32.406, 5.69, 17.404], [-30.071, 4.523, 17.316], [-32.403, 8.452, 17.369], [-34.747, 6.928, 17.5], [-37.115, 5.39, 17.457], [-34.746, 4.179, 17.369], [-37.09, 8.077, 17.347], [-39.396, 6.602, 17.393], [-39.423, 3.896, 17.434], [-21.519, 9.167, 19.662], [-21.519, 6.445, 19.662], [-23.853, 4.933, 19.662], [-23.853, 7.655, 19.662], [-26.187, 6.143, 19.662], [-28.521, 4.631, 19.662], [-26.187, 8.865, 19.662], [-28.521, 7.352, 19.662], [-30.855, 5.84, 19.662], [-33.189, 4.328, 19.662], [-30.855, 8.562, 19.662], [-33.189, 7.05, 19.662], [-35.523, 5.538, 19.662], [-37.856, 4.026, 19.662], [-35.523, 8.26, 19.662], [-37.856, 6.748, 19.662], [-40.19, 5.236, 19.662], [-40.19, 7.957, 19.662], [-20.741, 5.135, 21.887], [-20.741, 7.856, 21.887], [-23.075, 6.344, 21.887], [-23.075, 9.066, 21.887], [-25.409, 7.554, 21.887], [-27.743, 6.042, 21.887], [-25.409, 4.832, 21.887], [-27.743, 8.764, 21.887], [-30.077, 7.252, 21.887], [-32.411, 5.74, 21.887], [-30.077, 4.53, 21.887], [-32.411, 8.461, 21.887], [-34.745, 6.949, 21.887], [-37.079, 5.437, 21.887], [-34.745, 4.228, 21.887], [-37.079, 8.159, 21.887], [-39.413, 6.647, 21.887], [-39.413, 3.925, 21.887]]}, "structure_relaxed_by_DFT": {"cell_angstrom": [[0.0, 5.443, 0.0], [-21.006, 0.0, 0.0], [0.0, 0.0, 27.387]], "elements": ["Ti", "Ti", "O", "O", "O", "O", "O", "O", "Ti", "Ti", "O", "O", "O", "O", "Ti", "Ti", "O", "O", "O", "O", "O", "O", "Ti", "Ti", "Ti", "Ti", "O", "O", "O", "O", "O", "O", "Ti", "Ti", "O", "O", "O", "O", "Ti", "Ti", "O", "O", "O", "O", "O", "O", "Ti", "Ti", "Ti", "Ti", "O", "O", "O", "O", "O", "O", "Ti", "Ti", "O", "O", "O", "O", "Ti", "Ti", "O", "O", "O", "O", "O", "O", "Ti", "Ti", "Ti", "Ti", "O", "O", "O", "O", "O", "O", "Ti", "Ti", "O", "O", "O", "O", "Ti", "Ti", "O", "O", "O", "O", "O", "O", "Ti", "Ti", "Re", "Re", "Re", "Re", "Re", "Re", "Re", "Re", "Re", "Re", "Re", "Re", "Re", "Re", "Re", "Re", "Re", "Re", "Re", "Re", "Re", "Re", "Re", "Re", "Re", "Re", "Re", "Re", "Re", "Re", "Re", "Re", "Re", "Re", "Re", "Re", "Re", "Re", "Re", "Re", "Re", "Re", "Re", "Re", "Re", "Re", "Re", "Re", "Re", "Re", "Re", "Re", "Re", "Re", "Re", "Re", "Re", "Re", "Re", "Re", "Re", "Re", "Re", "Re", "Re", "Re", "Re", "Re", "Re", "Re", "Re", "Re"], "positions_angstrom": [[-20.674, 2.935, 6.616], [-10.172, 2.935, 6.616], [-6.05, 1.974, 5.5], [-16.553, 1.974, 5.5], [-0.985, 3.722, 5.784], [-11.488, 3.722, 5.784], [-8.752, 4.314, 5.97], [-19.255, 4.314, 5.97], [-4.798, 0.796, 6.253], [-15.301, 0.796, 6.253], [-8.629, 1.864, 6.11], [-19.132, 1.864, 6.11], [-3.241, 5.202, 6.058], [-13.744, 5.202, 6.058], [-7.122, 3.183, 6.277], [-17.625, 3.183, 6.277], [-3.63, 2.246, 6.528], [-14.132, 2.246, 6.528], [-0.433, 0.994, 6.458], [-10.935, 0.994, 6.458], [-6.075, 4.71, 6.454], [-16.578, 4.71, 6.454], [-1.69, 5.083, 6.922], [-12.193, 5.083, 6.922], [-9.16, 0.308, 7.065], [-19.662, 0.308, 7.065], [-5.045, 0.899, 8.089], [-15.548, 0.899, 8.089], [-10.273, 4.433, 7.96], [-20.776, 4.433, 7.96], [-7.306, 3.223, 8.161], [-17.809, 3.223, 8.161], [-3.476, 2.324, 8.275], [-13.979, 2.324, 8.275], [-7.833, 0.509, 8.415], [-18.336, 0.509, 8.415], [-1.94, 3.429, 8.383], [-12.443, 3.429, 8.383], [-6.151, 4.905, 8.569], [-16.654, 4.905, 8.569], [-2.271, 0.665, 8.569], [-12.774, 0.665, 8.569], [-9.879, 2.006, 8.496], [-20.382, 2.006, 8.496], [-4.76, 3.627, 8.73], [-15.263, 3.627, 8.73], [-0.387, 3.238, 9.452], [-10.89, 3.238, 9.452], [-8.133, 2.206, 9.537], [-18.636, 2.206, 9.537], [-3.768, 1.855, 10.334], [-14.23, 1.924, 10.269], [-9.079, 3.434, 10.601], [-19.644, 3.522, 10.542], [-6.215, 4.894, 10.419], [-16.814, 4.743, 10.486], [-2.425, 0.481, 10.395], [-12.79, 0.556, 10.436], [-6.56, 2.215, 10.533], [-17.045, 2.067, 10.669], [-0.694, 4.925, 10.415], [-11.166, 4.899, 10.612], [-5.001, 3.19, 10.733], [-15.345, 3.201, 10.871], [-1.13, 2.153, 10.781], [-11.535, 2.16, 10.78], [-8.614, 0.882, 11.007], [-19.285, 1.091, 11.046], [-3.55, 4.549, 10.87], [-14.095, 4.694, 10.889], [-9.71, 5.002, 11.788], [-20.503, 5.203, 11.796], [-6.52, 0.039, 12.206], [-17.475, 0.429, 11.787], [-2.158, 0.414, 12.364], [-13.065, 1.042, 12.317], [-7.927, 4.402, 12.836], [-18.801, 4.657, 12.684], [-5.379, 3.799, 12.554], [-15.04, 3.204, 12.759], [-1.481, 2.154, 12.721], [-11.796, 2.336, 12.885], [-4.95, 0.774, 12.965], [-16.07, 0.43, 12.949], [-10.134, 3.444, 13.007], [-21.21, 3.708, 12.887], [-3.681, 4.777, 12.867], [-14.114, 4.993, 12.887], [-10.14, 0.928, 12.979], [-20.759, 1.187, 13.051], [-7.274, 1.646, 13.115], [-18.094, 2.029, 13.297], [-3.058, 2.93, 13.072], [-12.467, 4.076, 13.027], [-8.734, 2.332, 12.362], [-19.546, 2.687, 12.387], [-21.436, 9.183, 15.065], [-21.384, 6.479, 15.136], [-23.696, 5.069, 15.291], [-23.823, 7.783, 15.137], [-26.118, 6.14, 15.064], [-28.598, 4.592, 15.052], [-26.202, 8.88, 15.157], [-28.493, 7.316, 15.136], [-30.933, 5.94, 15.149], [-33.263, 4.383, 15.098], [-30.921, 8.636, 15.128], [-33.361, 7.064, 15.301], [-35.607, 5.652, 15.38], [-37.782, 3.994, 15.331], [-35.574, 8.322, 14.848], [-37.874, 6.647, 14.773], [-40.141, 5.112, 15.192], [-40.041, 7.878, 15.262], [-20.732, 5.093, 17.287], [-20.726, 7.82, 17.276], [-23.041, 6.365, 17.34], [-23.052, 9.028, 17.306], [-25.407, 7.51, 17.264], [-27.738, 6.021, 17.23], [-25.409, 4.804, 17.287], [-27.739, 8.744, 17.245], [-30.078, 7.234, 17.27], [-32.389, 5.717, 17.332], [-30.057, 4.515, 17.235], [-32.387, 8.473, 17.302], [-34.736, 6.938, 17.417], [-37.12, 5.343, 17.382], [-34.736, 4.167, 17.287], [-37.056, 8.018, 17.271], [-39.4, 6.534, 17.3], [-39.422, 3.814, 17.37], [-21.507, 9.16, 19.612], [-21.507, 6.438, 19.612], [-23.841, 4.926, 19.612], [-23.841, 7.648, 19.612], [-26.174, 6.136, 19.612], [-28.508, 4.624, 19.612], [-26.174, 8.857, 19.612], [-28.508, 7.345, 19.612], [-30.842, 5.833, 19.612], [-33.176, 4.321, 19.612], [-30.842, 8.555, 19.612], [-33.176, 7.043, 19.612], [-35.51, 5.531, 19.612], [-37.844, 4.019, 19.612], [-35.51, 8.252, 19.612], [-37.844, 6.74, 19.612], [-40.178, 5.228, 19.612], [-40.178, 7.95, 19.612], [-20.729, 5.128, 21.837], [-20.729, 7.849, 21.837], [-23.063, 6.337, 21.837], [-23.063, 9.059, 21.837], [-25.397, 7.547, 21.837], [-27.731, 6.035, 21.837], [-25.397, 4.825, 21.837], [-27.731, 8.756, 21.837], [-30.064, 7.244, 21.837], [-32.398, 5.732, 21.837], [-30.064, 4.523, 21.837], [-32.398, 8.454, 21.837], [-34.732, 6.942, 21.837], [-37.066, 5.43, 21.837], [-34.732, 4.22, 21.837], [-37.066, 8.152, 21.837], [-39.4, 6.64, 21.837], [-39.4, 3.918, 21.837]]}, "run_times": ["search of a film's placings with PET-MAD (168 atoms): 201 s on 16 vCPUs (Intel Xeon).", "r²SCAN+rVV10 relaxation of a slab, 6 runs (72 to 168 atoms): 45 to 637 s each on 16 vCPUs (AMD EPYC, Intel Xeon).", "r²SCAN+rVV10 levels of a slab (168 atoms): 117 s on 16 vCPUs (AMD EPYC)."]}